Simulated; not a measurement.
{"formula": "CdCON2H4Cl2", "space_group": "P-1", "property": "point defect", "of": {"defect": "In on Cd's site"}, "method": {"name": "HSE06 supercell at one k-point, with the atoms held where r²SCAN+rVV10 left them after a search in PBEsol, and corrected for its size", "program": "VASP 6.6.1, with our DFT code for the band gap and the permittivities, and pydefect 0.10.1 for the correction"}, "notes": ["Charges from +1 to −1 were calculated, in a supercell of 88 atoms whose images lie 10.4 Å apart. There, at one mean-value k-point, away from Γ, VASP relaxed eleven defect structures with PBEsol, and then, with r²SCAN+rVV10, the best at each charge that the defect held. A relaxation stops, often at its first step in the second functional, once it is predicted to gain under 4 meV more in the first or 8 meV in the second, and that gain is counted. One that runs out of steps may have up to 50 meV left. The size correction (after Kumagai and Oba) uses a static permittivity of 4.6 to 6.9 by axis.", "Only the nearest neighbours are listed, so longer bonds may be left out.", "The remaining notes are on the crystal's structure and ground state.", "The gap in r²SCAN+rVV10 is typically 20 to 30% too narrow, by our tests."], "caution": "Some of these results are doubtful; see the notes after them.", "values": {"host_band_gap_eV": 5.25, "stable_charges": [1, -1], "further_charges_may_be_stable": true, "transition_levels": [{"charges": "+1/-1", "above_valence_band_eV": 3.51, "below_conduction_band_eV": 1.74}]}, "structure": {"cell": {"a": 3.739, "b": 8.072, "c": 9.648, "alpha": 76.63, "beta": 85.81, "gamma": 83.45}, "sites": [["Cd", "2i", 0.2633, 0.3823, 0.1828], ["C", "2i", 0.3221, 0.9713, 0.3135], ["O", "2i", 0.2145, 0.1228, 0.3245], ["N", "2i", 0.2288, 0.8386, 0.4151], ["N", "2i", 0.4802, 0.0613, 0.8011], ["H", "2i", 0.0828, 0.8579, 0.5041], ["H", "2i", 0.3343, 0.7182, 0.4134], ["H", "2i", 0.3727, 0.182, 0.801], ["H", "2i", 0.3698, 0.964, 0.8697], ["Cl", "2i", 0.19, 0.695, 0.9894], ["Cl", "2i", 0.2933, 0.5015, 0.6816]], "relaxed_in": "r²SCAN+rVV10", "starting_structure": "a measured one from the Crystallography Open Database"}, "ground_state": {"method": "r²SCAN+rVV10", "program": "our DFT code", "energy_above_hull_meV_per_atom": 11, "magnetic_order": "none"}, "notes_on_the_results": {"notes": ["VASP then ran HSE06 on three of the defect's structures and on the perfect cell, with the atoms held. Those are the states that were stable in r²SCAN or might become so, and the hybrid hasn't tested any other charge. The valence-band top is the perfect cell's highest level, moved by r²SCAN's step from its k-point to the true top, and the gap of 5.3 eV is HSE06's by our DFT code.", "As the Fermi level rises through the gap, the defect's charge goes from +1 to −1. (+1/−1) lies 3.51 eV above the valence-band top and 1.74 eV below the conduction-band bottom. It takes more than one electron at once, but there the charge 0 lies 0.09 eV higher, so near that a negative U isn't shown.", "Counting from the valence-band top, the study from r²SCAN+rVV10's energies, in the same gap, has (+1/−1) at 3.44 eV.", "At a charge of +1, it has 1 O at 2.16 Å and 5 Cl at 2.48 to 2.63 Å, where Cd had 1 O at 2.24 Å and 5 Cl at 2.57 to 2.77 Å. At a charge of −1, it has 1 O at 2.42 Å, 5 Cl at 2.79 to 3.30 Å and 1 H at 2.94 Å, where Cd had 1 O at 2.24 Å, 5 Cl at 2.57 to 2.77 Å and 1 H at 3.10 Å, and lies 0.5 Å off the site, and one Cl atom has moved 0.8 Å away from the defect's site.", "HSE06 often makes so wide a gap too narrow, by a few tenths of an eV or, in the widest, by over 2 eV, so levels may lie further from one edge or both than is given, and one just inside the true gap may be missed."], "on_the_method": {"known_error": "Twenty donors' levels were 0.13 eV from measured ones on average, but the eight deeper than 0.1 eV were 0.3 off and the worst 1.2."}}, "run_times": {"this_property": ["Our DFT code, r²SCAN single point (22 atoms, 36 k-points): 17 s on 4 vCPUs (AMD EPYC).", "Our DFT code, r²SCAN single point (22 atoms, 144 k-points): 12 s on 16 vCPUs (AMD EPYC).", "Our DFT code, r²SCAN single point with band energies, 2 runs (22 atoms, 36 k-points): 7 s (bands at 29 k-points) and 14 s (bands at 131 k-points) on 16 vCPUs (AMD EPYC).", "Our DFT code, HSE06 single point with band energies (22 atoms, 20 k-points, bands at 2 k-points): 46 s on 16 vCPUs (AMD EPYC).", "Our DFT code, r²SCAN single point with band energies (22 atoms, 96 k-points, bands at 4 k-points): 9 s on 16 vCPUs (AMD EPYC).", "Our DFT code, r²SCAN DFPT Γ-point phonons, permittivity and Born charges with their ground state (22 atoms, 36 k-points, further k-points of its own for the field's response): 41 s on 16 vCPUs (AMD EPYC).", "pydefect, finite-size charge corrections, 12 runs: 2 to 3 s each on 4 vCPUs, summing to 28 s.", "Its runs, timed or not, include those on the perfect crystal, and the semilocal search for the defect's structures."]}}